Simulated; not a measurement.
{"material": "amorphous Si₈₆B₁₄ at 2.199 g/cm³", "family": "covalent amorphous films", "design": {"base": "Si", "second": "B", "second_percent": 14, "third": null, "third_percent": 0, "fourth": null, "fourth_percent": 0, "packing": 94}, "nominal_atomic_percent": {"B": 14.0, "Si": 86.0}, "method": "One cell of this glass, which learned potentials quenched from the melt and DFT then relaxed. One cell's values scatter about the glass's. Springs hindered gas molecules from forming while it was hot, and where there is Si they also hinder any O from bonding to C or H. The density is an input. So fast a quench leaves far more dangling bonds than a real film has, and the composition may really crystallise or unmix. VASP then calculated the cells in r²SCAN+rVV10 at one k-point, without spin. A cell counts as relaxed if no force is over 0.15 eV/Å. A learned potential proposes how the ions follow a strain or a field, and directions in which it slides are pinned. That can leave one cell's modulus a fifth too high. The moduli are Voigt's averages, an upper bound. Neighbours are counted within 0.4 Å of the sum of their covalent radii but not across four-membered rings, and their means are over the atoms other than hydrogen. The mean bond length averages each kind of bond's median, and leaves out bonds to hydrogen. The formation energy is from the elements' crystals and molecules, whose runs had their own cutoff and k-meshes, with no correction. The electrons' responses are plain r²SCAN's. The spectrum is of independent electrons on a finer mesh, with the empty bands raised by HSE06's shift. The index is at 633 nm, from ε∞ in a finite field, with that spectrum's dispersion. A defect's absorption can pull a cell's index below √ε∞.", "check_against_measurements": {"summary": "Against measurements on deposited films, at their measured densities, this method's mean error, and its root-mean-square error in a change, were: Young's modulus 15% high and 31% (9 cases, and 4 with no value); index 31% high and 76% (10 cases, and 7 with no value); dielectric constant κ 4% low and 23% (13 cases, and 1 with no value). Over amorphous materials of all sorts, they were 1% high and 2% for 50 bond lengths, and 1% high and 13% for 53 coordination numbers. The index did no better than predicting no change. No formation energy or thermal conductivity was compared.", "properties": {"Young's modulus": {"bar": "missed, with an error in a change of 31%, against a bar of 22% and 143% for predicting no change", "least_change_taken_as_resolved": "37%"}, "dielectric constant κ": {"bar": "missed, with an error in a change of 23%, against a bar of 15% and 40% for predicting no change", "least_change_taken_as_resolved": "27%"}, "mean bond length": {"bar": "missed, with an error in a change of 2.7% among films, against a bar of 2% and 22% for predicting no change", "least_change_taken_as_resolved": "4%"}, "mean coordination number": {"bar": "missed, with an error in a change of 13% (15% among films), against a bar of 10% and 69% for predicting no change", "least_change_taken_as_resolved": "17%"}}, "failed": {"refractive index": "an error in a change of 76%, against a bar of 3.5% and 18% for predicting no change"}}, "atoms_in_the_cell": {"B": 14, "Si": 86}, "density_g_per_cm3": 2.199, "youngs_modulus_gpa": 116.148, "mean_coordination": 4.1, "mean_bond_length_angstrom": 2.284, "formation_energy_ev_per_atom": 0.305, "pressure_gpa": -3.105, "bulk_modulus_gpa": 69.128, "shear_modulus_gpa": 47.603, "hse06_gap_between_levels_at_gamma_ev": 0.557, "failures": ["It gave no response to a field. Its gap in r²SCAN is under 0.25 eV, which is too narrow for a finite field."], "structure_from_the_learned_potential": {"cubic_cell_side_angstrom": 12.468, "positions_angstrom": {"B": [[3.127, 7.964, 6.897], [6.063, 7.334, 6.66], [5.646, 5.532, 1.839], [5.623, 8.118, 5.055], [4.735, 5.332, 3.213], [0.341, 0.235, 5.724], [5.338, 2.038, 1.788], [4.873, 8.597, 6.649], [6.57, 4.824, 11.482], [8.252, 5.832, 4.471], [2.256, 6.995, 5.48], [6.616, 4.941, 0.684], [5.292, 5.72, 6.647], [4.585, 7.14, 7.655]], "Si": [[9.86, 2.679, 8.132], [8.861, 12.186, 7.987], [3.611, 8.43, 4.905], [8.096, 4.234, 7.787], [2.826, 6.21, 3.557], [2.551, 4.161, 8.225], [9.871, 0.952, 9.805], [5.125, 3.602, 10.957], [10.724, 3.297, 3.707], [1.333, 2.226, 10.691], [9.082, 9.853, 0.839], [3.174, 8.905, 10.648], [2.216, 2.72, 0.576], [10.153, 4.838, 10.884], [9.503, 1.176, 6.252], [6.474, 7.274, 0.858], [4.014, 12.239, 11.975], [8.419, 10.053, 6.836], [5.17, 0.117, 6.568], [1.689, 4.595, 11.873], [1.6, 11.25, 6.496], [7.791, 1.914, 4.784], [5.889, 3.856, 7.153], [6.141, 6.177, 4.657], [1.0, 4.565, 3.58], [0.549, 3.161, 8.659], [8.128, 7.353, 9.742], [8.327, 10.544, 3.034], [3.12, 1.916, 8.904], [5.44, 2.435, 8.995], [7.968, 4.936, 10.064], [0.403, 6.259, 0.481], [11.467, 5.134, 2.16], [3.15, 8.988, 0.57], [5.004, 11.492, 4.43], [4.357, 2.043, 0.065], [10.947, 12.289, 4.959], [6.069, 10.203, 7.271], [7.946, 0.415, 2.976], [0.354, 11.03, 11.526], [3.224, 12.22, 7.935], [11.205, 8.361, 4.25], [4.019, 11.045, 9.946], [5.628, 0.225, 2.513], [2.863, 10.6, 4.577], [11.977, 7.949, 11.533], [0.926, 9.176, 9.982], [2.171, 2.615, 2.961], [11.326, 5.74, 6.748], [8.499, 3.956, 3.808], [6.196, 9.576, 3.766], [11.148, 1.139, 2.906], [3.339, 5.025, 10.259], [0.856, 0.758, 3.77], [9.833, 7.101, 11.327], [11.208, 4.533, 8.792], [7.95, 7.773, 7.44], [1.77, 7.588, 1.861], [6.255, 6.834, 11.02], [12.145, 3.931, 5.452], [8.624, 0.799, 11.891], [7.687, 11.089, 11.755], [12.35, 1.943, 6.72], [0.283, 7.512, 5.962], [10.688, 1.355, 0.542], [9.005, 5.964, 6.349], [11.96, 0.726, 11.089], [2.217, 11.164, 0.564], [6.324, 10.887, 9.605], [0.125, 9.239, 2.531], [5.789, 11.231, 0.653], [5.279, 9.155, 1.589], [6.662, 0.454, 8.462], [8.823, 7.53, 1.019], [5.55, 2.293, 5.415], [11.444, 9.755, 0.505], [8.178, 3.957, 1.492], [10.342, 3.734, 0.506], [3.291, 5.76, 6.652], [4.584, 3.209, 3.29], [1.476, 11.174, 2.798], [9.792, 10.196, 4.849], [4.335, 7.095, 9.689], [1.372, 9.023, 7.501], [9.724, 6.699, 3.161], [7.302, 1.844, 1.163]]}}, "structure_relaxed_by_dft": {"cubic_cell_side_angstrom": 12.468, "positions_angstrom": {"B": [[3.14, 7.966, 6.956], [6.088, 7.338, 6.671], [5.586, 5.555, 1.797], [5.62, 8.14, 5.082], [4.701, 5.335, 3.204], [0.322, 0.28, 5.757], [5.293, 2.018, 1.793], [4.88, 8.603, 6.698], [6.626, 4.774, 11.431], [8.22, 5.855, 4.453], [2.268, 6.997, 5.512], [6.451, 4.934, 0.581], [5.321, 5.699, 6.656], [4.625, 7.112, 7.684]], "Si": [[9.934, 2.663, 8.088], [8.864, 12.176, 7.966], [3.615, 8.449, 4.971], [8.102, 4.179, 7.71], [2.807, 6.206, 3.565], [2.605, 4.133, 8.274], [9.872, 0.955, 9.765], [5.238, 3.427, 10.947], [10.722, 3.306, 3.681], [1.386, 2.072, 10.644], [9.098, 9.873, 0.861], [3.194, 8.854, 10.682], [2.199, 2.734, 0.512], [10.056, 4.868, 10.865], [9.4, 1.185, 6.206], [6.476, 7.318, 0.918], [3.999, 12.193, 11.962], [8.455, 10.063, 6.821], [5.167, 0.102, 6.53], [1.866, 4.733, 12.0], [1.558, 11.247, 6.509], [7.73, 1.952, 4.714], [5.892, 3.804, 7.139], [6.1, 6.184, 4.679], [0.959, 4.536, 3.563], [0.56, 3.258, 8.782], [8.175, 7.465, 9.75], [8.324, 10.57, 3.046], [3.138, 1.835, 8.894], [5.466, 2.329, 8.945], [7.899, 5.071, 9.905], [0.414, 6.298, 0.516], [11.393, 5.174, 2.117], [3.152, 8.986, 0.602], [4.981, 11.496, 4.416], [4.341, 1.981, 0.066], [10.923, 12.366, 4.966], [6.128, 10.165, 7.326], [7.986, 0.437, 2.926], [0.349, 10.991, 11.562], [3.237, 12.153, 7.909], [11.211, 8.37, 4.271], [4.03, 10.988, 9.941], [5.653, 0.223, 2.523], [2.843, 10.606, 4.604], [11.967, 7.956, 11.565], [0.939, 9.14, 10.016], [2.142, 2.586, 2.935], [11.312, 5.755, 6.737], [8.473, 4.014, 3.731], [6.197, 9.594, 3.784], [11.144, 1.139, 2.876], [3.497, 4.957, 10.296], [0.84, 0.764, 3.761], [9.835, 7.108, 11.381], [11.167, 4.576, 8.802], [7.998, 7.775, 7.423], [1.767, 7.613, 1.913], [6.356, 6.935, 11.076], [12.122, 3.923, 5.462], [8.605, 0.809, 11.857], [7.697, 11.083, 11.777], [12.365, 1.993, 6.801], [0.28, 7.527, 5.996], [10.677, 1.357, 0.511], [9.004, 5.94, 6.314], [11.954, 0.665, 11.052], [2.208, 11.159, 0.59], [6.351, 10.823, 9.653], [0.108, 9.249, 2.561], [5.788, 11.242, 0.648], [5.281, 9.191, 1.614], [6.656, 0.343, 8.45], [8.822, 7.567, 1.064], [5.493, 2.286, 5.38], [11.442, 9.756, 0.549], [8.081, 3.954, 1.39], [10.267, 3.738, 0.456], [3.317, 5.744, 6.674], [4.54, 3.213, 3.262], [1.471, 11.174, 2.823], [9.826, 10.245, 4.839], [4.426, 7.063, 9.727], [1.365, 9.019, 7.547], [9.709, 6.74, 3.174], [7.261, 1.826, 1.11]]}}, "run_times": ["melt and quenches on learned NEPs in LAMMPS, and an anneal on PET-MAD-S 1.6, 6 runs (100 atoms): 3,749 to 4,882 s each on 4 vCPUs (AMD EPYC).", "r²SCAN+rVV10 relaxation in VASP, 6 runs (100 atoms): 414 to 839 s each on 16 vCPUs (AMD EPYC, Intel Xeon).", "r²SCAN response to a field in VASP, with no result, 3 runs: 30 to 59 s each on 16 vCPUs (AMD EPYC, Intel Xeon).", "r²SCAN+rVV10 elastic constants in VASP, 6 runs (100 atoms): 491 to 861 s each on 16 vCPUs (AMD EPYC, Intel Xeon).", "HSE06 levels in VASP, 4 runs (100 atoms): 87 to 129 s each on 16 vCPUs (AMD EPYC, Intel Xeon).", "r²SCAN optical spectrum in VASP, 4 runs (100 atoms): 356 to 469 s each on 16 vCPUs (AMD EPYC).", "r²SCAN response to a field in VASP (100 atoms): 1,499 s on 16 vCPUs (AMD EPYC).", "r²SCAN+rVV10 force constants in VASP (100 atoms): 432 s on 16 vCPUs (AMD EPYC)."]}